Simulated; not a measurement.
{"formula": "Y3BiS6", "space_group": "R-3", "property": "orbital make-up of the electronic states", "method": {"name": "r²SCAN+rVV10, with Löwdin's projections of the states", "program": "our DFT code", "known_error": "In our tests on 61 crystals, our DFT code and VASP agreed within 0.05 eV on a centre and 1 point on a share nine times in ten, but another choice of orbitals often changes a share by 10 to 60% of itself, and typically moves a centre by 0.1 eV, or by 0.3 for an early metal's d and 0.7 for a metal's p."}, "notes": ["Our DFT code projects the states on free atoms' orbitals, made orthogonal by Löwdin's method, and our own script averages over energy, so counts and shares are approximate.", "A shell's centre is the mean energy of the middle 80% of its filled states, over all its element's atoms, and its marks are the means around their 10% and 90% points. Its count includes its share of the bonds, so a formally empty shell has one too.", "Energies are from the valence-band top, and states are counted down to −17 eV. A shell may have gaps between its marks, so its centre is a mean and needn't be a level. Weight in a distant band can pull a mark far out, and the centre too.", "The shares of the highest filled and the lowest empty state are means over any states that are degenerate with them. Those within 0.3 eV can differ, since a flatter band nearby can outweigh that state.", "The rest of the states lies in shells that aren't named, such as most elements' outer s, or in no orbital, as between the atoms. Most metals' empty p shells aren't projected on, so their neighbours' counts and shares take in part of that weight.", "The d shell of Y is wide enough to take in part of the neighbours' states, so its weight in the filled states can be too high.", "These states are calculated without spin–orbit coupling, which would split Bi 6p.", "The remaining notes are on the crystal's structure and ground state.", "Without spin–orbit coupling, the gap in r²SCAN+rVV10 of a compound of Pb, Bi or Po can be far wider than the real one, as it is in PbTe and Bi₂Te₃.", "With spin–orbit coupling a gap in r²SCAN+rVV10 is usually too narrow, so it needn't be nearer the real one than the gap without."], "structure": {"cell": {"a": 11.461, "c": 13.767}, "sites": [["Y", "18f", 0.0485, 0.2691, 0.2053], ["Bi", "3a", 0, 0, 0], ["Bi", "3b", 0, 0, 0.5], ["S", "18f", 0.0175, 0.2175, 0.3984], ["S", "18f", 0.0308, 0.1927, 0.8688]], "relaxed_in": "r²SCAN+rVV10", "starting_structure": "a calculated one from the Alexandria database"}, "values": {"filled_shells": {"Y 4d": {"electrons_per_atom": 1.7, "centre_eV": null, "lower_mark_eV": null, "upper_mark_eV": -1.3}, "Bi 6s": {"electrons_per_atom": 2.0, "centre_eV": -9.73, "lower_mark_eV": -13.5, "upper_mark_eV": -1.2}, "Bi 6p": {"electrons_per_atom": 2.1, "centre_eV": null, "lower_mark_eV": null, "upper_mark_eV": -2.2}, "S 3p": {"electrons_per_atom": 4.8, "centre_eV": -2.32, "lower_mark_eV": -4.0, "upper_mark_eV": -1.0}}, "shares_within_0.3_eV_of_the_valence_band_top_percent": {"S 3p": 75, "Bi 6s": 13, "Y 4d": 8, "Bi 6p": 1, "the rest": 2}, "shares_within_0.3_eV_of_the_conduction_band_bottom_percent": {"Y 4d": 60, "Bi 6p": 22, "S 3p": 7, "the rest": 11}, "shares_of_the_highest_filled_state_percent": {"S 3p": 80, "Bi 6s": 13, "Y 4d": 6, "the rest": 2}, "shares_of_the_lowest_empty_state_percent": {"Y 4d": 59, "Bi 6p": 27, "S 3p": 7, "the rest": 8}}, "ground_state": {"method": "r²SCAN+rVV10", "program": "our DFT code", "energy_above_hull_meV_per_atom": 66, "magnetic_order": "none"}, "notes_on_the_results": {"notes": ["Part of Y 4d lies far down, among the s bands, which pull its lower mark down to −11.9 eV, and can pull its centre too, which comes out at −3.60 eV, so neither is given as a value.", "Part of Bi 6p lies far down, among the s bands, which pull its lower mark down to −12.2 eV, and can pull its centre too, which comes out at −4.90 eV, so neither is given as a value.", "The remaining notes are on the crystal's structure and ground state.", "Another structure of this formula, one from Alexandria in space group P2_1/m, lies 45 meV per atom below the crystal."]}, "run_times": {"this_property": ["Our DFT code, r²SCAN+rVV10 single point with density of states (20 atoms, 3×3×3 k-mesh, 7×7×7 k-mesh for the density of states): 33 s on 16 vCPUs (AMD EPYC)."]}}